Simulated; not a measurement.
{"pair": "Si–La", "atomic_numbers": [14, 57], "series": ["Short-range repulsion between Si and another atom", "Short-range repulsion between La and another atom"], "about": "The energy of two neutral atoms as they're pushed together, over that of the separate atoms in the same method. It sets how an ion scatters and slows in plasma etching, sputtering and implantation. Each value is that of the lowest electronic state found with the nuclei at rest. A real collision can be too fast to stay in that state, and can eject electrons, and in a solid the neighbours change the last few eV.", "method": "All-electron calculations in PySCF, spin-unrestricted, with scalar relativity (spin-free X2C), Gaussian nuclei, density fitting and no spin–orbit coupling. The basis is Dyall's uncontracted all-electron triple-zeta one, to which we added even-tempered diffuse functions, and d and f functions in its gaps. It has no counterpoise correction. Of the functionals, r²SCAN is the main one, and only ωB97M-V has a term for dispersion.", "search": "At each distance r²SCAN searched the spins and the numbers of filled σ, π, δ and φ orbitals, in the like double-zeta basis, with real orbitals and the symmetry C2v. It moved one electron at a time, tried the neighbouring distances' configurations and orbitals, and tried opposite spins on the two atoms. The other methods ranked up to twelve of its configurations within 2 eV of its lowest, in that basis. Its own lowest few and each of theirs were then run in the triple-zeta basis, where each method gives its lowest. They all start from r²SCAN's orbitals, so they can miss a state that it puts higher or lacks, as where Hartree–Fock would part the two spins further, or slide into another of the same symmetry. No solution's stability was tested, so one may be a saddle point, and too high. For each free atom, up to eight within 2 eV were run in every method. A d-block atom was also run from every high-spin filling of its s and d orbitals, and of their hybrids. Under about 100 eV, Hartree–Fock then made a like search of its own for the pair, and gives the lower of its two results. MP2 and CCSD(T) weren't run on that search's states.", "correlated_methods": "CCSD(T) is unrestricted MP2 in the triple-zeta basis, plus the difference between CCSD(T) and MP2 in the double-zeta one, without its highest empty orbitals. For the pair it's the lowest over the configurations that are lowest in r²SCAN, ωB97M-V or MP2. A run with an amplitude over 0.6 has broken down, and isn't counted, for the pair or for an atom. CCSD(T) also needs the same Hartree–Fock determinant in both bases. So under 100 eV it isn't given where a jump in the difference between their MP2 correlation energies suggests otherwise, as at about 0.2% of points. MP2 and CCSD(T) correlate the outer 15 of the 71 electrons, and are given only at distances where a gap still lies between those and the rest. In MP2 tests of four heavy pairs that freeze shallow shells, that raised the repulsion by up to 4% at 20 to 110 eV, and by up to 16% at a few eV.", "formulas": "ZBL, Kr–C and Molière aren't calculations of this pair. They're the general screened Coulomb formulas that simulators of sputtering and implantation use, with the last two on Firsov's screening length, as in SDTrimSP's manual (Mutzke et al., report IPP 2019-02).", "numerical_checks": "A sample of 89 pairs was searched again, about twice as widely. Atoms with open d shells are the hardest to search, and there is one such atom in 39 of those pairs, and two in 14. Of the sample's 1845 distances, the second search was over 0.05 eV lower at 5 (at worst by 0.08 eV, for Mg–La at 2.2 Å, or 4% of its energy of 2.11 eV), and the first at 4 (at worst by 0.12 eV, for Br–Zr at 2 Å, or 7.1% of its energy of -1.67 eV). At 24 test geometries of 12 pairs, a much finer grid, exact integrals on the same density, and dropping fewer nearly dependent functions each moved r²SCAN's repulsion by at most 0.004 eV, and at most 0.7%.", "lab_check": "This sort of pair hasn't been checked against measurements, which we have only for pairs of noble gases. Pairs of noble gases missed our check against 26 curves of 14 pairs, which were fitted to the scattering of fast beams between 1954 and 1974, and mostly come from one review (Leonas, Sov. Phys. Usp. 15, 266 (1973)). At the middles of those curves, from 0.4 to 78 eV, r²SCAN's closest approach is off by a mean 5.4% (the mark was 5%, the signed mean is +3.7% and the worst 13%), CCSD(T)'s by 5.4% and the ZBL formula's by 9.7%. In its changes between pairs, of a mean 0.61 Å, r²SCAN is off by 21% (the mark was a third), with the right sign in 219 of the 222 over 0.1 Å.", "doubts": ["CCSD(T) puts the free La atom's configuration that is lowest in r²SCAN 0.4 eV over another. So the two methods' curves end in unlike atoms, and r²SCAN's last few eV are less sure, as are the formulas' errors against them.", "Some of these results are doubtful; see the notes after them."], "free_atoms_in_r²SCAN": {"Si": {"spin": 2, "highest_filled_level_eV": -4.9}, "La": {"spin": 3, "highest_filled_level_eV": -2.94, "spin_in_other_methods": {"LDA": 1, "PBE0": 1, "ωB97M-V": 1, "MP2": 1, "CCSD(T)": 1}}}, "energies_eV": [{"distance_Å": 0.25, "r²SCAN": 8256.6, "LDA": 8237.5, "PBE0": 8254.4, "ωB97M-V": 8258.7, "Hartree–Fock": 8273.3, "ZBL": 8453.3, "Kr–C": 8187.2, "Molière": 8194.4}, {"distance_Å": 0.3, "r²SCAN": 5484.5, "LDA": 5467.6, "PBE0": 5483.0, "ωB97M-V": 5487.1, "Hartree–Fock": 5502.8, "ZBL": 5490.5, "Kr–C": 5343.2, "Molière": 5538.5}, {"distance_Å": 0.35, "r²SCAN": 3724.0, "LDA": 3708.9, "PBE0": 3722.4, "ωB97M-V": 3725.8, "Hartree–Fock": 3740.5, "ZBL": 3721.5, "Kr–C": 3631.5, "Molière": 3917.6}, {"distance_Å": 0.4, "r²SCAN": 2596.6, "LDA": 2583.5, "PBE0": 2595.5, "ωB97M-V": 2598.4, "Hartree–Fock": 2612.7, "ZBL": 2608.1, "Kr–C": 2545.7, "Molière": 2861.1}, {"distance_Å": 0.45, "r²SCAN": 1875.5, "LDA": 1864.0, "PBE0": 1874.9, "ωB97M-V": 1877.4, "Hartree–Fock": 1891.6, "ZBL": 1877.5, "Kr–C": 1829.4, "Molière": 2138.3}, {"distance_Å": 0.5, "r²SCAN": 1398.9, "LDA": 1388.4, "PBE0": 1398.6, "ωB97M-V": 1400.7, "Hartree–Fock": 1415.0, "ZBL": 1381.6, "Kr–C": 1342.1, "Molière": 1625.6}, {"distance_Å": 0.6, "r²SCAN": 822.6, "LDA": 813.7, "PBE0": 822.6, "ωB97M-V": 823.8, "Hartree–Fock": 837.6, "MP2": 832.5, "CCSD(T)": 833.5, "ZBL": 787.8, "Kr–C": 759.1, "Molière": 973.9}, {"distance_Å": 0.7, "r²SCAN": 493.7, "LDA": 487.0, "PBE0": 494.2, "ωB97M-V": 495.2, "Hartree–Fock": 506.3, "MP2": 501.5, "CCSD(T)": 502.3, "ZBL": 473.3, "Kr–C": 452.2, "Molière": 603.0}, {"distance_Å": 0.8, "r²SCAN": 310.9, "LDA": 305.9, "PBE0": 311.7, "ωB97M-V": 312.3, "Hartree–Fock": 321.9, "MP2": 317.4, "CCSD(T)": 318.0, "ZBL": 295.6, "Kr–C": 280.1, "Molière": 381.8}, {"distance_Å": 0.9, "r²SCAN": 208.2, "LDA": 204.4, "PBE0": 209.1, "ωB97M-V": 209.5, "Hartree–Fock": 217.6, "MP2": 213.7, "CCSD(T)": 214.2, "ZBL": 190.2, "Kr–C": 178.7, "Molière": 245.8}, {"distance_Å": 1.0, "r²SCAN": 145.7, "LDA": 142.7, "PBE0": 146.5, "ωB97M-V": 146.9, "Hartree–Fock": 153.5, "MP2": 150.3, "CCSD(T)": 150.6, "ZBL": 125.4, "Kr–C": 116.6, "Molière": 160.2}, {"distance_Å": 1.1, "r²SCAN": 101.9, "LDA": 98.75, "PBE0": 102.2, "ωB97M-V": 102.4, "Hartree–Fock": 108.8, "MP2": 105.0, "CCSD(T)": 105.3, "ZBL": 84.47, "Kr–C": 77.35, "Molière": 105.5}, {"distance_Å": 1.2, "r²SCAN": 69.21, "LDA": 66.49, "PBE0": 69.4, "ωB97M-V": 69.57, "Hartree–Fock": 75.27, "MP2": 71.72, "CCSD(T)": 72.09, "ZBL": 57.93, "Kr–C": 52.02, "Molière": 70.09}, {"distance_Å": 1.3, "r²SCAN": 46.13, "LDA": 43.82, "PBE0": 46.26, "ωB97M-V": 46.39, "Hartree–Fock": 51.37, "MP2": 48.13, "CCSD(T)": 48.54, "ZBL": 40.39, "Kr–C": 35.35, "Molière": 46.87}, {"distance_Å": 1.4, "r²SCAN": 30.06, "LDA": 28.05, "PBE0": 30.19, "ωB97M-V": 30.26, "Hartree–Fock": 34.47, "MP2": 31.69, "CCSD(T)": 32.01, "ZBL": 28.59, "Kr–C": 24.22, "Molière": 31.53}, {"distance_Å": 1.5, "r²SCAN": 19.01, "LDA": 17.15, "PBE0": 19.04, "ωB97M-V": 19.08, "Hartree–Fock": 22.87, "MP2": 20.25, "CCSD(T)": 20.55, "ZBL": 20.52, "Kr–C": 16.71, "Molière": 21.32}, {"distance_Å": 1.6, "r²SCAN": 11.51, "LDA": 9.839, "PBE0": 11.51, "ωB97M-V": 11.53, "Hartree–Fock": 15.07, "MP2": 12.54, "CCSD(T)": 12.81, "ZBL": 14.92, "Kr–C": 11.59, "Molière": 14.48}, {"distance_Å": 1.8, "r²SCAN": 3.001, "LDA": 1.72, "PBE0": 3.021, "ωB97M-V": 3.016, "Hartree–Fock": 6.26, "MP2": 3.54, "CCSD(T)": 3.947, "ZBL": 8.163, "Kr–C": 5.656, "Molière": 6.757}, {"distance_Å": 2.0, "r²SCAN": -0.95, "LDA": -1.879, "PBE0": -0.853, "ωB97M-V": -0.766, "Hartree–Fock": 2.112, "MP2": -0.458, "CCSD(T)": -0.07, "ZBL": 4.644, "Kr–C": 2.798, "Molière": 3.192}, {"distance_Å": 2.2, "r²SCAN": -2.603, "LDA": -3.421, "PBE0": -2.5, "ωB97M-V": -2.278, "Hartree–Fock": 0.303, "MP2": -2.21, "CCSD(T)": -1.857, "ZBL": 2.727, "Kr–C": 1.399, "Molière": 1.523}], "closest_approach": {"about": "The turning point of a head-on collision with that energy in the centre-of-mass frame, by interpolating each method's energies.", "values": [{"energy_eV": 1, "distance_Å": {"r²SCAN": 1.881, "LDA": 1.829, "PBE0": 1.884, "ωB97M-V": 1.885, "Hartree–Fock": 2.09, "MP2": 1.907, "CCSD(T)": 1.929, "ZBL": 2.604, "Kr–C": 2.298, "Molière": 2.315}, "formulas'_errors_in_%_of_r²SCAN's_distance": {"ZBL": 38.4, "Kr–C": 22.2, "Molière": 23.1}, "of_the_methods_but_Hartree–Fock": {"spread_in_%_of_r²SCAN's_distance": 5.3, "against_ZBL": "all stop the atoms closer together"}}, {"energy_eV": 3, "distance_Å": {"r²SCAN": 1.8, "LDA": 1.755, "PBE0": 1.801, "ωB97M-V": 1.801, "Hartree–Fock": 1.944, "MP2": 1.819, "CCSD(T)": 1.835, "ZBL": 2.163, "Kr–C": 1.98, "Molière": 2.017}, "formulas'_errors_in_%_of_r²SCAN's_distance": {"ZBL": 20.2, "Kr–C": 10.0, "Molière": 12.0}, "of_the_methods_but_Hartree–Fock": {"spread_in_%_of_r²SCAN's_distance": 4.4, "against_ZBL": "all stop the atoms closer together"}}, {"energy_eV": 10, "distance_Å": {"r²SCAN": 1.626, "LDA": 1.597, "PBE0": 1.626, "ωB97M-V": 1.626, "Hartree–Fock": 1.696, "MP2": 1.643, "CCSD(T)": 1.648, "ZBL": 1.731, "Kr–C": 1.641, "Molière": 1.697}, "formulas'_errors_in_%_of_r²SCAN's_distance": {"ZBL": 6.5, "Kr–C": 0.9, "Molière": 4.4}, "of_the_methods_but_Hartree–Fock": {"spread_in_%_of_r²SCAN's_distance": 3.1, "against_ZBL": "all stop the atoms closer together"}}, {"energy_eV": 30, "distance_Å": {"r²SCAN": 1.4, "LDA": 1.385, "PBE0": 1.401, "ωB97M-V": 1.402, "Hartree–Fock": 1.434, "MP2": 1.413, "CCSD(T)": 1.415, "ZBL": 1.386, "Kr–C": 1.343, "Molière": 1.413}, "formulas'_errors_in_%_of_r²SCAN's_distance": {"ZBL": -1.0, "Kr–C": -4.1, "Molière": 0.9}, "of_the_methods_but_Hartree–Fock": {"spread_in_%_of_r²SCAN's_distance": 2.1, "against_ZBL": "they disagree on the sign"}}, {"energy_eV": 100, "distance_Å": {"r²SCAN": 1.105, "LDA": 1.097, "PBE0": 1.106, "ωB97M-V": 1.106, "Hartree–Fock": 1.123, "MP2": 1.113, "CCSD(T)": 1.114, "ZBL": 1.057, "Kr–C": 1.037, "Molière": 1.113}, "formulas'_errors_in_%_of_r²SCAN's_distance": {"ZBL": -4.4, "Kr–C": -6.2, "Molière": 0.7}, "of_the_methods_but_Hartree–Fock": {"spread_in_%_of_r²SCAN's_distance": 1.6, "against_ZBL": "all stop the atoms farther apart"}}, {"energy_eV": 300, "distance_Å": {"r²SCAN": 0.808, "LDA": 0.805, "PBE0": 0.809, "ωB97M-V": 0.81, "Hartree–Fock": 0.817, "MP2": 0.813, "CCSD(T)": 0.814, "ZBL": 0.797, "Kr–C": 0.785, "Molière": 0.854}, "formulas'_errors_in_%_of_r²SCAN's_distance": {"ZBL": -1.4, "Kr–C": -2.9, "Molière": 5.7}, "of_the_methods_but_Hartree–Fock": {"spread_in_%_of_r²SCAN's_distance": 1.2, "against_ZBL": "all stop the atoms farther apart"}}, {"energy_eV": 1000, "distance_Å": {"r²SCAN": 0.562, "LDA": 0.56, "PBE0": 0.562, "ωB97M-V": 0.563, "Hartree–Fock": 0.565, "ZBL": 0.556, "Kr–C": 0.55, "Molière": 0.595}, "formulas'_errors_in_%_of_r²SCAN's_distance": {"ZBL": -1.1, "Kr–C": -2.1, "Molière": 5.8}, "of_the_methods_but_Hartree–Fock": {"spread_in_%_of_r²SCAN's_distance": 0.4, "against_ZBL": "all stop the atoms farther apart"}}, {"energy_eV": 3000, "distance_Å": {"r²SCAN": 0.3794, "LDA": 0.3788, "PBE0": 0.3794, "ωB97M-V": 0.3795, "Hartree–Fock": 0.3802, "ZBL": 0.3798, "Kr–C": 0.3764, "Molière": 0.3922}, "formulas'_errors_in_%_of_r²SCAN's_distance": {"ZBL": 0.1, "Kr–C": -0.8, "Molière": 3.4}, "of_the_methods_but_Hartree–Fock": {"spread_in_%_of_r²SCAN's_distance": 0.2, "against_ZBL": "all stop the atoms closer together"}}]}, "momentum_transfer_cross_section": {"about": "The classical scattering integral of 1 − cos θ over the impact area, at that energy in the centre-of-mass frame, by our own quadrature. A calculated curve counts only where it's positive, so the pair's attraction is left out. The nuclear stopping is the energy that the moving atom loses to one at rest, integrated over the impact area, and so is that area times half its loss in a head-on collision. It's for the elements' mean masses, and leaves out electronic stopping.", "values": [{"energy_eV": 100, "area_Å²": {"r²SCAN": 4.54, "LDA": 4.47, "PBE0": 4.55, "ωB97M-V": 4.55, "Hartree–Fock": 4.69, "MP2": 4.61, "CCSD(T)": 4.62, "ZBL": 4.14, "Kr–C": 3.97, "Molière": 4.51}, "formulas'_errors_in_%_of_r²SCAN's_area": {"ZBL": -8.8, "Kr–C": -12.5, "Molière": -0.6}, "nuclear_stopping": {"Si on La": {"energy_in_the_laboratory_eV": 120, "eV_Å²": {"r²SCAN": 153.0, "ZBL": 139.0}}, "La on Si": {"energy_in_the_laboratory_eV": 595, "eV_Å²": {"r²SCAN": 756.0, "ZBL": 689.0}}}}, {"energy_eV": 300, "area_Å²": {"r²SCAN": 2.6, "LDA": 2.58, "PBE0": 2.61, "ωB97M-V": 2.61, "Hartree–Fock": 2.67, "MP2": 2.64, "CCSD(T)": 2.65, "ZBL": 2.43, "Kr–C": 2.36, "Molière": 2.77}, "formulas'_errors_in_%_of_r²SCAN's_area": {"ZBL": -6.8, "Kr–C": -9.5, "Molière": 6.2}, "nuclear_stopping": {"Si on La": {"energy_in_the_laboratory_eV": 361, "eV_Å²": {"r²SCAN": 263.0, "ZBL": 245.0}}, "La on Si": {"energy_in_the_laboratory_eV": 1784, "eV_Å²": {"r²SCAN": 1300.0, "ZBL": 1210.0}}}}, {"energy_eV": 1000, "area_Å²": {"r²SCAN": 1.27, "LDA": 1.26, "PBE0": 1.27, "ωB97M-V": 1.28, "Hartree–Fock": 1.29, "ZBL": 1.24, "Kr–C": 1.21, "Molière": 1.43}, "formulas'_errors_in_%_of_r²SCAN's_area": {"ZBL": -3.0, "Kr–C": -5.2, "Molière": 12.2}, "nuclear_stopping": {"Si on La": {"energy_in_the_laboratory_eV": 1202, "eV_Å²": {"r²SCAN": 428.0, "ZBL": 415.0}}, "La on Si": {"energy_in_the_laboratory_eV": 5946, "eV_Å²": {"r²SCAN": 2120.0, "ZBL": 2050.0}}}}, {"energy_eV": 3000, "area_Å²": {"r²SCAN": 0.607, "LDA": 0.604, "PBE0": 0.607, "ωB97M-V": 0.608, "Hartree–Fock": 0.611, "ZBL": 0.604, "Kr–C": 0.593, "Molière": 0.672}, "formulas'_errors_in_%_of_r²SCAN's_area": {"ZBL": -0.5, "Kr–C": -2.3, "Molière": 10.6}, "nuclear_stopping": {"Si on La": {"energy_in_the_laboratory_eV": 3607, "eV_Å²": {"r²SCAN": 613.0, "ZBL": 610.0}}, "La on Si": {"energy_in_the_laboratory_eV": 17838, "eV_Å²": {"r²SCAN": 3030.0, "ZBL": 3020.0}}}}]}, "electronic_states": {"about": "In r²SCAN. The screening is the energy as a share of the bare nuclei's repulsion. The spin is the excess of electrons with one spin over those with the other, or 2S. Where S² is well over S(S + 1), the determinant mixes several spin states, and its spin needn't be the true ground state's. Other methods' spins are given where their lowest configuration's differs. A dipole is positive if the second atom's end is. The next configuration's energy is over the lowest's, and is given only where one that was run lies within 1 eV. It has to differ in its numbers of σ, π, δ or φ electrons, or of doubly filled orbitals.", "values": [{"distance_Å": 0.25, "screening": 0.18, "electrons": "27 σ, 30 π, 12 δ, 2 φ", "spin": 3, "S²": 4.75, "highest_filled_level_eV": -3.51, "dipole_D": 0.11, "spin_in_other_methods": {"PBE0": 5, "ωB97M-V": 5, "Hartree–Fock": 5}, "next_configuration_eV": 0.55, "starts_tried": 26}, {"distance_Å": 0.3, "screening": 0.143, "electrons": "27 σ, 30 π, 12 δ, 2 φ", "spin": 3, "S²": 4.75, "highest_filled_level_eV": -3.22, "dipole_D": -0.32, "spin_in_other_methods": {"LDA": 5, "PBE0": 5, "ωB97M-V": 5, "Hartree–Fock": 5}, "next_configuration_eV": 0.42, "starts_tried": 22}, {"distance_Å": 0.35, "screening": 0.113, "electrons": "28 σ, 31 π, 12 δ", "spin": 1, "S²": 0.77, "highest_filled_level_eV": -2.62, "dipole_D": -4.79, "spin_in_other_methods": {"Hartree–Fock": 3}, "next_configuration_eV": 0.4, "starts_tried": 19}, {"distance_Å": 0.4, "screening": 0.0904, "electrons": "28 σ, 31 π, 12 δ", "spin": 1, "S²": 0.76, "highest_filled_level_eV": -2.69, "dipole_D": -4.39, "spin_in_other_methods": {"Hartree–Fock": 3}, "next_configuration_eV": 0.36, "starts_tried": 19}, {"distance_Å": 0.45, "screening": 0.0734, "electrons": "29 σ, 30 π, 12 δ", "spin": 3, "S²": 3.76, "highest_filled_level_eV": -3.09, "dipole_D": -1.97, "spin_in_other_methods": {"LDA": 1}, "next_configuration_eV": 0.2, "starts_tried": 16}, {"distance_Å": 0.5, "screening": 0.0609, "electrons": "29 σ, 30 π, 12 δ", "spin": 3, "S²": 3.76, "highest_filled_level_eV": -4.08, "dipole_D": -1.8, "starts_tried": 14}, {"distance_Å": 0.6, "screening": 0.043, "electrons": "30 σ, 29 π, 12 δ", "spin": 1, "S²": 0.76, "highest_filled_level_eV": -3.46, "dipole_D": 3.04, "spin_in_other_methods": {"Hartree–Fock": 3}, "next_configuration_eV": 0.72, "starts_tried": 17}, {"distance_Å": 0.7, "screening": 0.0301, "electrons": "30 σ, 30 π, 11 δ", "spin": 3, "S²": 3.76, "highest_filled_level_eV": -4.24, "dipole_D": 3.5, "spin_in_other_methods": {"LDA": 1}, "next_configuration_eV": 0.36, "starts_tried": 19}, {"distance_Å": 0.8, "screening": 0.0216, "electrons": "30 σ, 30 π, 11 δ", "spin": 3, "S²": 3.76, "highest_filled_level_eV": -4.22, "dipole_D": 4.95, "spin_in_other_methods": {"LDA": 1}, "next_configuration_eV": 0.59, "starts_tried": 20}, {"distance_Å": 0.9, "screening": 0.0163, "electrons": "30 σ, 30 π, 11 δ", "spin": 3, "S²": 3.77, "highest_filled_level_eV": -4.07, "dipole_D": 5.56, "next_configuration_eV": 0.82, "starts_tried": 22}, {"distance_Å": 1.0, "screening": 0.0127, "electrons": "30 σ, 30 π, 11 δ", "spin": 3, "S²": 3.77, "highest_filled_level_eV": -3.23, "dipole_D": 5.08, "spin_in_other_methods": {"Hartree–Fock": 5}, "next_configuration_eV": 0.38, "starts_tried": 23}, {"distance_Å": 1.1, "screening": 0.00976, "electrons": "30 σ, 32 π, 9 δ", "spin": 1, "S²": 0.76, "highest_filled_level_eV": -3.72, "dipole_D": 3.71, "next_configuration_eV": 0.17, "starts_tried": 20}, {"distance_Å": 1.2, "screening": 0.00723, "electrons": "30 σ, 32 π, 9 δ", "spin": 1, "S²": 0.75, "highest_filled_level_eV": -2.77, "dipole_D": 3.76, "starts_tried": 49}, {"distance_Å": 1.3, "screening": 0.00522, "electrons": "30 σ, 32 π, 9 δ", "spin": 1, "S²": 0.75, "highest_filled_level_eV": -2.35, "dipole_D": 4.0, "next_configuration_eV": 0.54, "starts_tried": 49}, {"distance_Å": 1.4, "screening": 0.00366, "electrons": "30 σ, 32 π, 9 δ", "spin": 1, "S²": 0.75, "highest_filled_level_eV": -2.51, "dipole_D": 3.41, "next_configuration_eV": 0.16, "starts_tried": 57}, {"distance_Å": 1.5, "screening": 0.00248, "electrons": "31 σ, 32 π, 8 δ", "spin": 1, "S²": 0.75, "highest_filled_level_eV": -2.74, "dipole_D": 3.34, "next_configuration_eV": 0.25, "starts_tried": 50}, {"distance_Å": 1.6, "screening": 0.0016, "electrons": "31 σ, 32 π, 8 δ", "spin": 1, "S²": 0.75, "highest_filled_level_eV": -2.9, "dipole_D": 3.74, "next_configuration_eV": 0.45, "starts_tried": 46}, {"distance_Å": 1.8, "screening": 0.00047, "electrons": "31 σ, 32 π, 8 δ", "spin": 1, "S²": 0.75, "highest_filled_level_eV": -2.76, "dipole_D": 3.94, "next_configuration_eV": 0.86, "starts_tried": 45}, {"distance_Å": 2.0, "screening": -0.000165, "electrons": "31 σ, 32 π, 8 δ", "spin": 1, "S²": 0.76, "highest_filled_level_eV": -3.18, "dipole_D": 4.69, "starts_tried": 43}, {"distance_Å": 2.2, "screening": -0.000498, "electrons": "31 σ, 32 π, 8 δ", "spin": 1, "S²": 0.76, "highest_filled_level_eV": -3.54, "dipole_D": 5.76, "next_configuration_eV": 0.78, "starts_tried": 43}]}, "convergence_with_the_basis": [{"distance_Å": 0.4, "r²SCAN_eV": {"double_zeta": 2632.6, "triple_zeta": 2596.6, "quadruple_zeta": 2588.3}, "triple_over_quadruple_in_%": 0.3}, {"distance_Å": 0.8, "r²SCAN_eV": {"double_zeta": 316.7, "triple_zeta": 310.9, "quadruple_zeta": 310.1}, "triple_over_quadruple_in_%": 0.2}, {"distance_Å": 1.4, "r²SCAN_eV": {"double_zeta": 30.53, "triple_zeta": 30.06, "quadruple_zeta": 29.94}, "triple_over_quadruple_in_%": 0.4}, {"distance_Å": 1.8, "r²SCAN_eV": {"double_zeta": 3.195, "triple_zeta": 3.001, "quadruple_zeta": 2.969}, "triple_over_quadruple_in_%": 1.1}], "against_VASP": {"about": "How close VASP's PAW files can come. These are other runs than those above: r²SCAN without spin and with Fermi smearing of 0.3 eV, for the pair and its atoms, so that both codes treat spin and occupations alike. The values are free energies. VASP had its PBE-made files, a cubic box of 11 Å and the stated cutoff. Its error is against PySCF with all electrons, and includes those of its frozen cores, its overlapping spheres, its cutoff and its box, and that of PySCF's basis. The box's reached 3.5% in tests with Cs, at 3 eV. VASP's error is given as a percentage only where the all-electron repulsion is over 3 eV. A null is a run that didn't converge or finish, as VASP's may not where its spheres overlap far.", "values": [{"distance_Å": 0.9, "all_electrons_eV": 208.4, "VASP_eV": {"Si and La_s at 400 eV": 95.04, "Si and La at 400 eV": 166.5, "Si_sv_GW and La_GW at 900 eV": 209.6}, "error_in_%": {"Si and La_s at 400 eV": -54.4, "Si and La at 400 eV": -20.1, "Si_sv_GW and La_GW at 900 eV": 0.6}}, {"distance_Å": 1.0, "all_electrons_eV": 146.2, "VASP_eV": {"Si and La_s at 400 eV": 70.55, "Si and La at 400 eV": 127.3, "Si_sv_GW and La_GW at 900 eV": 143.8}, "error_in_%": {"Si and La_s at 400 eV": -51.7, "Si and La at 400 eV": -12.9, "Si_sv_GW and La_GW at 900 eV": -1.7}}, {"distance_Å": 1.1, "all_electrons_eV": 101.8, "VASP_eV": {"Si and La_s at 400 eV": 53.75, "Si and La at 400 eV": 93.93, "Si_sv_GW and La_GW at 900 eV": 98.98}, "error_in_%": {"Si and La_s at 400 eV": -47.2, "Si and La at 400 eV": -7.7, "Si_sv_GW and La_GW at 900 eV": -2.7}}, {"distance_Å": 1.2, "all_electrons_eV": 69.08, "VASP_eV": {"Si and La_s at 400 eV": 41.4, "Si and La at 400 eV": 65.92, "Si_sv_GW and La_GW at 900 eV": 67.67}, "error_in_%": {"Si and La_s at 400 eV": -40.1, "Si and La at 400 eV": -4.6, "Si_sv_GW and La_GW at 900 eV": -2.1}}, {"distance_Å": 1.3, "all_electrons_eV": 45.94, "VASP_eV": {"Si and La_s at 400 eV": 31.58, "Si and La at 400 eV": 44.37, "Si_sv_GW and La_GW at 900 eV": 45.47}, "error_in_%": {"Si and La_s at 400 eV": -31.3, "Si and La at 400 eV": -3.4, "Si_sv_GW and La_GW at 900 eV": -1.0}}, {"distance_Å": 1.4, "all_electrons_eV": 29.83, "VASP_eV": {"Si and La_s at 400 eV": 23.36, "Si and La at 400 eV": 28.95, "Si_sv_GW and La_GW at 900 eV": 29.72}, "error_in_%": {"Si and La_s at 400 eV": -21.7, "Si and La at 400 eV": -2.9, "Si_sv_GW and La_GW at 900 eV": -0.4}}, {"distance_Å": 1.5, "all_electrons_eV": 18.82, "VASP_eV": {"Si and La_s at 400 eV": 16.49, "Si and La at 400 eV": 18.32, "Si_sv_GW and La_GW at 900 eV": 18.8}, "error_in_%": {"Si and La_s at 400 eV": -12.4, "Si and La at 400 eV": -2.7, "Si_sv_GW and La_GW at 900 eV": -0.1}}, {"distance_Å": 1.6, "all_electrons_eV": 11.36, "VASP_eV": {"Si and La_s at 400 eV": 10.9, "Si and La at 400 eV": 11.1, "Si_sv_GW and La_GW at 900 eV": 11.38}, "error_in_%": {"Si and La_s at 400 eV": -4.1, "Si and La at 400 eV": -2.3, "Si_sv_GW and La_GW at 900 eV": 0.1}}, {"distance_Å": 1.8, "all_electrons_eV": 2.901, "VASP_eV": {"Si and La_s at 400 eV": 3.279, "Si and La at 400 eV": 2.872, "Si_sv_GW and La_GW at 900 eV": 2.944}}, {"distance_Å": 2.0, "all_electrons_eV": -0.954, "VASP_eV": {"Si and La_s at 400 eV": -0.706, "Si and La at 400 eV": -0.915, "Si_sv_GW and La_GW at 900 eV": -0.895}}, {"distance_Å": 2.2, "all_electrons_eV": -2.623, "VASP_eV": {"Si and La_s at 400 eV": -2.497, "Si and La at 400 eV": -2.56, "Si_sv_GW and La_GW at 900 eV": -2.551}}]}, "notes_on_the_results": {"doubts": ["At 1.5, 1.6, 1.8 Å a coupled-cluster amplitude is over 0.25, so one determinant describes the pair poorly, and MP2 and CCSD(T) are less sure there."]}, "run_times": ["a free atom's levels in PySCF, in r²SCAN and then Hartree–Fock, to choose its frozen core, 2 runs (1 atoms): 2 to 38 s each on 16 vCPUs (AMD EPYC).", "all-electron runs of a free atom in PySCF: a search of its configurations in r²SCAN, and then LDA, PBE0, ωB97M-V, Hartree–Fock, MP2 and CCSD(T), 2 runs (1 atoms): 9 to 1,109 s each on 16 vCPUs (AMD EPYC, Intel Xeon).", "all-electron runs of the pair at each distance in PySCF: a search of its configurations in r²SCAN, and then LDA, PBE0, ωB97M-V, Hartree–Fock, MP2 and CCSD(T) (2 atoms): 3,655 s on 32 vCPUs (AMD EPYC).", "a search of the pair's configurations, in all-electron Hartree–Fock in PySCF (2 atoms): 4,684 s on 16 vCPUs (Intel Xeon).", "all-electron runs of a free atom in PySCF, from each high-spin filling of its s and d orbitals: r²SCAN, LDA, PBE0, ωB97M-V, Hartree–Fock, MP2 and CCSD(T) (1 atoms): 570 s on 16 vCPUs (AMD EPYC).", "all-electron r²SCAN single points without spin in PySCF, of the pair and its atoms (2 atoms): 191 s on 16 vCPUs (Intel Xeon)."]}